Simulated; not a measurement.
{"formula": "GdV2Al20", "space_group": "Fd-3m", "property": "Bader charges", "method": {"name": "r²SCAN, with Bader's analysis of the density", "program": "our DFT code", "known_error": "In our tests on over 100 crystals, our DFT code's and VASP's mean charges of an element differed by 0.01 e in the median, and by about 0.3 e at most, in perchlorates, where our DFT code's match a calculation with all the electrons."}, "notes": ["Sites are numbered by element in the order of the structure's list, and are given only where an element's atoms differ by 0.05 e or more.", "A Bader charge is not an oxidation state: in a salt it's usually smaller, and in an alloy it also counts how the atoms share the space.", "Our own script averages the atoms' charges, and gives any maximum of the density on a bond between two like atoms of a non-metal or metalloid to those atoms.", "Electrons between the atoms, as in an electride, count as an atom's unless the density has a maximum there.", "The remaining notes are on the crystal's structure and ground state.", "r²SCAN can choose the wrong magnetic order in a metal."], "caution": "The crystal's structure or ground state is in some doubt; see the notes after the results.", "values": {"mean_charges_e": {"Gd": 1.27, "V": -0.4, "Al": -0.02}, "charges_of_unlike_sites_e": {"Al1": 0.01, "Al2": -0.06, "Al3": -0.01}, "mean_basin_volumes_Å3": {"Gd": 17.8, "V": 15.0, "Al": 16.3}}, "structure": {"origin_choice": 2, "cell": {"a": 14.405}, "sites": [["Gd", "8a", 0.125, 0.125, 0.125], ["V", "16d", 0.5, 0.5, 0.5], ["Al", "16c", 0, 0, 0], ["Al", "48f", 0.4869, 0.125, 0.125], ["Al", "96g", 0.0588, 0.0588, 0.3257]], "relaxed_in": "r²SCAN", "starting_structure": "a calculated one from the Open Quantum Materials Database"}, "ground_state": {"method": "r²SCAN", "program": "our DFT code", "energy_above_hull_meV_per_atom": 0, "magnetic_order": "antiferromagnetic", "kind_of_order_is_decided_in_this_method": false}, "notes_on_the_results": {"notes": ["The remaining notes are on the crystal's structure and ground state.", "The magnetic order is undecided, since the lowest states are too close to rank with confidence."]}, "run_times": {"this_property": ["Our DFT code, r²SCAN single point with Bader charges (92 atoms, 64 k-points, spin-polarised): 9.7 min on 16 vCPUs (AMD EPYC)."]}}